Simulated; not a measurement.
{"formula": "La2Pt3CuAs4", "space_group": "P-4m2", "property": "Bader charges", "method": {"name": "r²SCAN, with Bader's analysis of the density", "program": "our DFT code", "known_error": "In our tests on over 100 crystals, our DFT code's and VASP's mean charges of an element differed by 0.01 e in the median, and by about 0.3 e at most, in perchlorates, where our DFT code's match a calculation with all the electrons."}, "notes": ["Sites are numbered by element in the order of the structure's list, and are given only where an element's atoms differ by 0.05 e or more.", "A Bader charge is not an oxidation state: in a salt it's usually smaller, and in an alloy it also counts how the atoms share the space.", "Our own script averages the atoms' charges, and gives any maximum of the density on a bond between two like atoms of a non-metal or metalloid to those atoms.", "Electrons between the atoms, as in an electride, count as an atom's unless the density has a maximum there.", "The values leave out spin–orbit coupling."], "values": {"mean_charges_e": {"La": 1.67, "Pt": -0.83, "Cu": 0.11, "As": -0.24}, "charges_of_unlike_sites_e": {"As1": -0.04, "As2": -0.05, "As3": -0.43}, "mean_basin_volumes_Å3": {"La": 21.3, "Pt": 21.7, "Cu": 14.2, "As": 18.4}}, "structure": {"cell": {"a": 4.468, "c": 9.794}, "sites": [["La", "2g", 0, 0.5, 0.2483], ["Pt", "1a", 0, 0, 0], ["Pt", "2g", 0, 0.5, 0.6169], ["Cu", "1b", 0.5, 0.5, 0], ["As", "1c", 0.5, 0.5, 0.5], ["As", "1d", 0, 0, 0.5], ["As", "2g", 0, 0.5, 0.8724]], "relaxed_in": "r²SCAN", "starting_structure": "a calculated one from the Alexandria database"}, "ground_state": {"method": "r²SCAN", "program": "our DFT code", "energy_above_hull_meV_per_atom": 85, "magnetic_order": "none"}, "run_times": {"this_property": ["Our DFT code, r²SCAN single point with Bader charges (10 atoms, 486 k-points): 69 s on 4 vCPUs (Intel Xeon)."]}}